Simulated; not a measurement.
{"material": "amorphous Si₀.₉Zn₀.₁O₁.₉ on GaN", "family": "amorphous insulators on GaN and silicon carbide", "design": {"channel": "GaN", "host": "Si", "guest": "Zn", "share": 0.1, "nitrogen": 0}, "what": "one periodic stack of amorphous Si₀.₉Zn₀.₁O₁.₉ and GaN(0001), with two interfaces", "formula": "Ga120Zn4H18N120O89Si38", "method": "Quenched from the melt with the learned potential PET-MAD, and partly relaxed in r²SCAN with the channel's inner planes held. The barriers use this stack's line-up, HSE06 edges for the channel, and dielectric-dependent PBE0 edges for the vibrating glass. The channel is two mirrored halves, whose backs are capped with hydrogen and face each other across a gap.", "check_against_measurements": {"summary": "Barriers for holes were compared with 18 photoemission values from three groups, mostly of simple oxides on GaN. A change of insulator within one group's values was 0.63 eV off, against 1.03 eV for predicting no change, but among the metal oxides alone it was hardly better than predicting no change. Barriers for electrons failed the same check (1.6 eV off, no better than no change), and oxynitrides, the interface's own dipole and the other properties are unchecked.", "properties": {"barrier for holes": {"bar": "missed, with an error in a change of 0.63 eV, where 0.5 was allowed and predicting no change gives 1.03", "least_change_taken_as_resolved": "0.65 eV"}}, "failed": {"barrier for electrons": "an error in a change of 1.63 eV, against a bar of 0.50 and 1.60 for predicting no change"}}, "known_limit": "Against 12 measured cases on GaN and SiC, ten of this method's conduction edges were within about 0.8 eV, as often high as low. MgO's was about 3 eV too low, and that of an oxide of Al and Ti 1.5 eV too high. So a change in the barrier for electrons between insulators was no better than predicting none.", "caveats": ["By our own rule, a cell is partly crystallised if its cations' strongest Bragg peak is over half a perfect crystal's. Glassy ones have 0.15 to 0.4 of it, and some lie between.", "The hybrid's gaps of these glasses can miss those of real films by about 2 eV either way. Silica's is 9.9 eV against a measured 8.9 (Afanas'ev and Stesmans, 2000), and MgO's barriers on GaN are 2.3 eV for holes and 0.1 for electrons, against a measured 1.2 and 2.8 (Supardan and colleagues, 2019)."], "against_photoemission": "This very pair wasn't compared. In the check's SiO₂ on GaN, the barrier for holes is within 0.1 eV of the median of 2 series of measurements (whose values span 1.2 eV). This design may miss by another amount.", "quench_ps": 13.8, "partly_crystallised": false, "strongest_bragg_peak_of_the_cations": 0.209, "barriers_ev": {"electrons": 3.282, "holes": 2.467}, "r2scan_gap_at_one_k_point_ev": 1.681, "largest_force_left_ev_angstrom": 0.046, "structure_from_learned_potential": {"lattice_angstrom": [[9.567, 5.524, 0.0], [-9.567, 5.524, 0.0], [0.0, 0.0, 47.296]], "sites_fractional": [["Ga", 0.9927, 0.4959, 0.5959], ["Ga", 0.167, 0.8311, 0.5865], ["Ga", 0.0011, 0.0046, 0.5921], ["Ga", 0.1639, 0.334, 0.5946], ["Ga", 0.3335, 0.6646, 0.5923], ["Ga", 0.3334, 0.1675, 0.5923], ["Ga", 0.498, 0.4948, 0.5953], ["Ga", 0.6669, 0.8331, 0.5946], ["Ga", 0.5021, 0.9985, 0.5898], ["Ga", 0.669, 0.3336, 0.5934], ["Ga", 0.8339, 0.6702, 0.594], ["Ga", 0.836, 0.165, 0.5902], ["N", 0.1622, 0.6615, 0.5801], ["N", 0.3333, 0.9983, 0.5783], ["N", 0.1684, 0.1698, 0.5794], ["N", 0.3326, 0.4962, 0.5804], ["N", 0.5002, 0.8309, 0.5791], ["N", 0.5014, 0.3318, 0.5799], ["N", 0.6628, 0.6643, 0.581], ["N", 0.8322, 0.9945, 0.5785], ["N", 0.6686, 0.166, 0.5785], ["N", 0.8325, 0.5041, 0.5798], ["N", 0.0033, 0.8379, 0.5793], ["N", 0.0002, 0.3366, 0.5792], ["Ga", 0.1655, 0.6637, 0.538], ["Ga", 0.3342, 0.0011, 0.537], ["Ga", 0.167, 0.1677, 0.5384], ["Ga", 0.3334, 0.4984, 0.539], ["Ga", 0.5006, 0.8325, 0.5381], ["Ga", 0.501, 0.334, 0.5387], ["Ga", 0.6656, 0.6661, 0.5393], ["Ga", 0.8325, 0.9985, 0.5378], ["Ga", 0.6676, 0.1676, 0.5377], ["Ga", 0.8335, 0.5006, 0.5389], ["Ga", 0.9987, 0.8338, 0.5376], ["Ga", 0.0008, 0.3347, 0.5384], ["N", 0.0, 0.5, 0.5248], ["N", 0.1667, 0.8333, 0.5248], ["N", 0.0, 0.0, 0.5248], ["N", 0.1667, 0.3333, 0.5248], ["N", 0.3333, 0.6667, 0.5248], ["N", 0.3333, 0.1667, 0.5248], ["N", 0.5, 0.5, 0.5248], ["N", 0.6667, 0.8333, 0.5248], ["N", 0.5, 0.0, 0.5248], ["N", 0.6667, 0.3333, 0.5248], ["N", 0.8333, 0.6667, 0.5248], ["N", 0.8333, 0.1667, 0.5248], ["Ga", 0.0, 0.5, 0.4834], ["Ga", 0.1667, 0.8333, 0.4834], ["Ga", 0.0, 0.0, 0.4834], ["Ga", 0.1667, 0.3333, 0.4834], ["Ga", 0.3333, 0.6667, 0.4834], ["Ga", 0.3333, 0.1667, 0.4834], ["Ga", 0.5, 0.5, 0.4834], ["Ga", 0.6667, 0.8333, 0.4834], ["Ga", 0.5, 0.0, 0.4834], ["Ga", 0.6667, 0.3333, 0.4834], ["Ga", 0.8333, 0.6667, 0.4834], ["Ga", 0.8333, 0.1667, 0.4834], ["N", 0.1667, 0.6667, 0.4699], ["N", 0.3333, 1.0, 0.4699], ["N", 0.1667, 0.1667, 0.4699], ["N", 0.3333, 0.5, 0.4699], ["N", 0.5, 0.8333, 0.4699], ["N", 0.5, 0.3333, 0.4699], ["N", 0.6667, 0.6667, 0.4699], ["N", 0.8333, 1.0, 0.4699], ["N", 0.6667, 0.1667, 0.4699], ["N", 0.8333, 0.5, 0.4699], ["N", 0.0, 0.8333, 0.4699], ["N", 1.0, 0.3333, 0.4699], ["Ga", 0.1667, 0.6667, 0.4285], ["Ga", 0.3333, 1.0, 0.4285], ["Ga", 0.1667, 0.1667, 0.4285], ["Ga", 0.3333, 0.5, 0.4285], ["Ga", 0.5, 0.8333, 0.4285], ["Ga", 0.5, 0.3333, 0.4285], ["Ga", 0.6667, 0.6667, 0.4285], ["Ga", 0.8333, 1.0, 0.4285], ["Ga", 0.6667, 0.1667, 0.4285], ["Ga", 0.8333, 0.5, 0.4285], ["Ga", 0.0, 0.8333, 0.4285], ["Ga", 1.0, 0.3333, 0.4285], ["N", 0.0, 0.5, 0.415], ["N", 0.1667, 0.8333, 0.415], ["N", 0.0, 0.0, 0.415], ["N", 0.1667, 0.3333, 0.415], ["N", 0.3333, 0.6667, 0.415], ["N", 0.3333, 0.1667, 0.415], ["N", 0.5, 0.5, 0.415], ["N", 0.6667, 0.8333, 0.415], ["N", 0.5, 0.0, 0.415], ["N", 0.6667, 0.3333, 0.415], ["N", 0.8333, 0.6667, 0.415], ["N", 0.8333, 0.1667, 0.415], ["Ga", 0.0, 0.5, 0.3736], ["Ga", 0.1667, 0.8333, 0.3736], ["Ga", 0.0, 0.0, 0.3736], ["Ga", 0.1667, 0.3333, 0.3736], ["Ga", 0.3333, 0.6667, 0.3736], ["Ga", 0.3333, 0.1667, 0.3736], ["Ga", 0.5, 0.5, 0.3736], ["Ga", 0.6667, 0.8333, 0.3736], ["Ga", 0.5, 0.0, 0.3736], ["Ga", 0.6667, 0.3333, 0.3736], ["Ga", 0.8333, 0.6667, 0.3736], ["Ga", 0.8333, 0.1667, 0.3736], ["N", 0.1667, 0.6667, 0.36], ["N", 0.3333, 1.0, 0.36], ["N", 0.1667, 0.1667, 0.36], ["N", 0.3333, 0.5, 0.36], ["N", 0.5, 0.8333, 0.36], ["N", 0.5, 0.3333, 0.36], ["N", 0.6667, 0.6667, 0.36], ["N", 0.8333, 1.0, 0.36], ["N", 0.6667, 0.1667, 0.36], ["N", 0.8333, 0.5, 0.36], ["N", 0.0, 0.8333, 0.36], ["N", 1.0, 0.3333, 0.36], ["H", 0.3333, 1.0, 0.3385], ["H", 0.1667, 0.1667, 0.3385], ["H", 0.3333, 0.5, 0.3385], ["H", 0.5, 0.8333, 0.3385], ["H", 0.6667, 0.6667, 0.3385], ["H", 0.6667, 0.1667, 0.3385], ["H", 0.8333, 0.5, 0.3385], ["H", 0.0, 0.8333, 0.3385], ["H", 1.0, 0.3333, 0.3385], ["Ga", 0.9924, 0.4995, 0.0006], ["Ga", 0.1644, 0.8383, 0.9994], ["Ga", 0.9913, 0.9938, 0.0005], ["Ga", 0.1703, 0.3291, 0.9955], ["Ga", 0.3325, 0.6628, 0.9999], ["Ga", 0.331, 0.1625, 0.0018], ["Ga", 0.4963, 0.4953, 0.0005], ["Ga", 0.6619, 0.8323, 0.0019], ["Ga", 0.4928, 0.9944, 0.9973], ["Ga", 0.6565, 0.3307, 0.0009], ["Ga", 0.8303, 0.6672, 0.0056], ["Ga", 0.8347, 0.1726, 0.9983], ["N", 0.1628, 0.6664, 0.011], ["N", 0.3327, 0.9953, 0.0147], ["N", 0.1593, 0.1609, 0.0126], ["N", 0.3277, 0.4937, 0.0134], ["N", 0.4967, 0.8321, 0.0138], ["N", 0.4938, 0.3314, 0.0151], ["N", 0.6622, 0.666, 0.0151], ["N", 0.8273, 0.0034, 0.0134], ["N", 0.6625, 0.1646, 0.0114], ["N", 0.8286, 0.4974, 0.0149], ["N", 0.9974, 0.8325, 0.0153], ["N", 0.0052, 0.3377, 0.0118], ["Ga", 0.1667, 0.6673, 0.054], ["Ga", 0.3341, 0.9992, 0.055], ["Ga", 0.1657, 0.1667, 0.0542], ["Ga", 0.3318, 0.4982, 0.0543], ["Ga", 0.4994, 0.8339, 0.0548], ["Ga", 0.4992, 0.3333, 0.0555], ["Ga", 0.6649, 0.6664, 0.0559], ["Ga", 0.8326, 0.001, 0.0548], ["Ga", 0.6656, 0.1653, 0.0537], ["Ga", 0.8329, 0.4988, 0.0559], ["Ga", 0.0013, 0.8346, 0.0558], ["Ga", 0.002, 0.3338, 0.0539], ["N", 0.0, 0.5, 0.0684], ["N", 0.1667, 0.8333, 0.0684], ["N", 0.0, 0.0, 0.0684], ["N", 0.1667, 0.3333, 0.0684], ["N", 0.3333, 0.6667, 0.0684], ["N", 0.3333, 0.1667, 0.0684], ["N", 0.5, 0.5, 0.0684], ["N", 0.6667, 0.8333, 0.0684], ["N", 0.5, 0.0, 0.0684], ["N", 0.6667, 0.3333, 0.0684], ["N", 0.8333, 0.6667, 0.0684], ["N", 0.8333, 0.1667, 0.0684], ["Ga", 0.0, 0.5, 0.1098], ["Ga", 0.1667, 0.8333, 0.1098], ["Ga", 0.0, 0.0, 0.1098], ["Ga", 0.1667, 0.3333, 0.1098], ["Ga", 0.3333, 0.6667, 0.1098], ["Ga", 0.3333, 0.1667, 0.1098], ["Ga", 0.5, 0.5, 0.1098], ["Ga", 0.6667, 0.8333, 0.1098], ["Ga", 0.5, 0.0, 0.1098], ["Ga", 0.6667, 0.3333, 0.1098], ["Ga", 0.8333, 0.6667, 0.1098], ["Ga", 0.8333, 0.1667, 0.1098], ["N", 0.1667, 0.6667, 0.1234], ["N", 0.3333, 1.0, 0.1234], ["N", 0.1667, 0.1667, 0.1234], ["N", 0.3333, 0.5, 0.1234], ["N", 0.5, 0.8333, 0.1234], ["N", 0.5, 0.3333, 0.1234], ["N", 0.6667, 0.6667, 0.1234], ["N", 0.8333, 1.0, 0.1234], ["N", 0.6667, 0.1667, 0.1234], ["N", 0.8333, 0.5, 0.1234], ["N", 0.0, 0.8333, 0.1234], ["N", 1.0, 0.3333, 0.1234], ["Ga", 0.1667, 0.6667, 0.1647], ["Ga", 0.3333, 1.0, 0.1647], ["Ga", 0.1667, 0.1667, 0.1647], ["Ga", 0.3333, 0.5, 0.1647], ["Ga", 0.5, 0.8333, 0.1647], ["Ga", 0.5, 0.3333, 0.1647], ["Ga", 0.6667, 0.6667, 0.1647], ["Ga", 0.8333, 1.0, 0.1647], ["Ga", 0.6667, 0.1667, 0.1647], ["Ga", 0.8333, 0.5, 0.1647], ["Ga", 0.0, 0.8333, 0.1647], ["Ga", 1.0, 0.3333, 0.1647], ["N", 0.0, 0.5, 0.1783], ["N", 0.1667, 0.8333, 0.1783], ["N", 0.0, 0.0, 0.1783], ["N", 0.1667, 0.3333, 0.1783], ["N", 0.3333, 0.6667, 0.1783], ["N", 0.3333, 0.1667, 0.1783], ["N", 0.5, 0.5, 0.1783], ["N", 0.6667, 0.8333, 0.1783], ["N", 0.5, 0.0, 0.1783], ["N", 0.6667, 0.3333, 0.1783], ["N", 0.8333, 0.6667, 0.1783], ["N", 0.8333, 0.1667, 0.1783], ["Ga", 0.0, 0.5, 0.2197], ["Ga", 0.1667, 0.8333, 0.2197], ["Ga", 0.0, 0.0, 0.2197], ["Ga", 0.1667, 0.3333, 0.2197], ["Ga", 0.3333, 0.6667, 0.2197], ["Ga", 0.3333, 0.1667, 0.2197], ["Ga", 0.5, 0.5, 0.2197], ["Ga", 0.6667, 0.8333, 0.2197], ["Ga", 0.5, 0.0, 0.2197], ["Ga", 0.6667, 0.3333, 0.2197], ["Ga", 0.8333, 0.6667, 0.2197], ["Ga", 0.8333, 0.1667, 0.2197], ["N", 0.1667, 0.6667, 0.2332], ["N", 0.3333, 1.0, 0.2332], ["N", 0.1667, 0.1667, 0.2332], ["N", 0.3333, 0.5, 0.2332], ["N", 0.5, 0.8333, 0.2332], ["N", 0.5, 0.3333, 0.2332], ["N", 0.6667, 0.6667, 0.2332], ["N", 0.8333, 1.0, 0.2332], ["N", 0.6667, 0.1667, 0.2332], ["N", 0.8333, 0.5, 0.2332], ["N", 0.0, 0.8333, 0.2332], ["N", 1.0, 0.3333, 0.2332], ["H", 0.3333, 1.0, 0.2548], ["H", 0.1667, 0.1667, 0.2548], ["H", 0.3333, 0.5, 0.2548], ["H", 0.5, 0.8333, 0.2548], ["H", 0.6667, 0.6667, 0.2548], ["H", 0.6667, 0.1667, 0.2548], ["H", 0.8333, 0.5, 0.2548], ["H", 0.0, 0.8333, 0.2548], ["H", 1.0, 0.3333, 0.2548], ["O", 0.5423, 0.605, 0.8274], ["O", 0.3122, 0.1226, 0.7159], ["Si", 0.3275, 0.6502, 0.663], ["O", 0.7087, 0.2815, 0.7479], ["Si", 0.7919, 0.6621, 0.8962], ["Si", 0.6581, 0.1982, 0.8958], ["O", 0.6534, 0.7849, 0.9603], ["O", 0.3823, 0.1243, 0.7685], ["O", 0.1147, 0.5118, 0.782], ["O", 0.6266, 0.6639, 0.6698], ["Si", 0.1657, 0.7819, 0.6783], ["Si", 0.3999, 0.6846, 0.8942], ["O", 0.4752, 0.7884, 0.6741], ["Si", 0.2099, 0.2458, 0.9279], ["Si", 0.6285, 0.8131, 0.665], ["O", 0.5534, 0.2569, 0.89], ["Si", 0.1099, 0.4039, 0.8943], ["O", 0.1469, 0.0778, 0.9304], ["O", 0.1312, 0.8791, 0.8482], ["Si", 0.779, 0.5093, 0.95], ["O", 0.9586, 0.4973, 0.7379], ["Zn", 0.673, 0.1297, 0.6484], ["Si", 0.4834, 0.5048, 0.6655], ["O", 0.9467, 0.0443, 0.7289], ["Zn", 0.0191, 0.8885, 0.6496], ["Zn", 0.9807, 0.9009, 0.7977], ["O", 0.7986, 0.4864, 0.6768], ["O", 0.6893, 0.3175, 0.631], ["O", 0.9151, 0.4846, 0.9589], ["Si", 0.7988, 0.4506, 0.7489], ["Si", 0.9898, 0.1674, 0.6442], ["O", 0.3284, 0.9947, 0.921], ["O", 0.8752, 0.8005, 0.8282], ["O", 0.1975, 0.3143, 0.9573], ["O", 0.0103, 0.0349, 0.632], ["O", 0.4829, 0.9551, 0.9596], ["O", 0.1574, 0.3342, 0.8114], ["Si", 0.5895, 0.518, 0.8475], ["Si", 0.4914, 0.642, 0.9494], ["O", 0.3683, 0.6593, 0.9625], ["O", 0.3211, 0.6581, 0.6297], ["O", 0.2307, 0.8806, 0.6482], ["Si", 0.5026, 0.8829, 0.7808], ["O", 0.659, 0.8579, 0.6326], ["Si", 0.4705, 0.7006, 0.8315], ["O", 0.5801, 0.0431, 0.9083], ["O", 0.5071, 0.5929, 0.7294], ["O", 0.2853, 0.1269, 0.8728], ["O", 0.2645, 0.8726, 0.7042], ["O", 0.8615, 0.734, 0.6299], ["O", 0.1053, 0.0905, 0.8313], ["O", 0.9217, 0.9425, 0.9646], ["O", 0.6639, 0.6129, 0.8751], ["O", 0.3503, 0.5109, 0.7763], ["O", 0.4886, 0.4613, 0.6335], ["Si", 0.8585, 0.0611, 0.7026], ["Si", 0.0801, 0.4662, 0.7488], ["Si", 0.3844, 0.0338, 0.7063], ["O", 0.3047, 0.606, 0.8235], ["O", 0.7696, 0.5365, 0.9173], ["O", 0.6362, 0.0271, 0.769], ["Si", 0.0339, 0.1599, 0.7529], ["O", 0.125, 0.2694, 0.9018], ["Si", 0.441, 0.945, 0.9267], ["O", 0.4518, 0.3821, 0.8596], ["O", 0.4946, 0.6481, 0.9154], ["O", 0.3707, 0.9011, 0.7885], ["O", 0.3526, 0.1457, 0.9648], ["O", 0.3285, 0.1342, 0.6301], ["O", 0.1952, 0.2042, 0.753], ["Si", 0.8274, 0.4882, 0.8154], ["O", 0.7179, 0.5197, 0.7316], ["O", 0.6887, 0.4731, 0.8308], ["Si", 0.8729, 0.2734, 0.8482], ["O", 0.4964, 0.0156, 0.6289], ["O", 0.3677, 0.3119, 0.914], ["O", 0.7658, 0.1144, 0.7186], ["O", 0.8461, 0.1405, 0.6285], ["Si", 0.5565, 0.4769, 0.7237], ["O", 0.3726, 0.7937, 0.9113], ["Si", 0.0389, 0.1748, 0.8163], ["O", 0.5074, 0.0483, 0.7258], ["Si", 0.8253, 0.3978, 0.6539], ["O", 0.7775, 0.3003, 0.9179], ["O", 0.7504, 0.9172, 0.6864], ["O", 0.9758, 0.1497, 0.6784], ["Zn", 0.8026, 0.6423, 0.6655], ["O", 0.8741, 0.2209, 0.9608], ["O", 0.3468, 0.5189, 0.6725], ["Si", 0.8086, 0.8052, 0.9501], ["O", 0.9654, 0.6226, 0.828], ["O", 0.191, 0.6504, 0.676], ["O", 0.979, 0.0926, 0.7852], ["O", 0.006, 0.3745, 0.8678], ["O", 0.0165, 0.7739, 0.6797], ["O", 0.9628, 0.4895, 0.6336], ["Si", 0.4156, 0.2699, 0.885], ["O", 0.1472, 0.8743, 0.9626], ["Si", 0.9712, 0.7533, 0.8452], ["Si", 0.3345, 0.1993, 0.746], ["O", 0.5449, 0.8303, 0.8094], ["O", 0.8184, 0.6659, 0.9642], ["O", 0.9285, 0.7073, 0.8779], ["O", 0.5111, 0.4234, 0.6911], ["O", 0.4633, 0.3543, 0.7452], ["O", 0.2558, 0.5425, 0.8874], ["O", 0.5063, 0.5167, 0.9622], ["O", 0.8097, 0.7888, 0.9166], ["O", 0.1228, 0.3061, 0.6324], ["Si", 0.2968, 0.9954, 0.79], ["O", 0.0196, 0.297, 0.748], ["O", 0.4547, 0.7668, 0.7559], ["O", 0.9077, 0.1613, 0.8334], ["O", 0.8124, 0.4995, 0.7816], ["O", 0.8117, 0.2649, 0.6709], ["O", 0.7338, 0.194, 0.8669], ["Si", 0.2161, 0.0457, 0.8443], ["O", 0.0469, 0.4299, 0.9231], ["O", 0.8451, 0.3547, 0.8228], ["O", 0.1362, 0.9145, 0.7811], ["O", 0.2324, 0.5469, 0.7324], ["O", 0.3319, 0.0747, 0.8206], ["O", 0.4496, 0.0909, 0.6751], ["Si", 0.6585, 0.121, 0.7407], ["Si", 0.2401, 0.0191, 0.9453], ["Si", 0.903, 0.3453, 0.94], ["O", 0.4787, 0.7473, 0.8642], ["Si", 0.2311, 0.4914, 0.7991], ["O", 0.6519, 0.3777, 0.964], ["Si", 0.3752, 0.0353, 0.6449], ["Si", 0.3873, 0.6042, 0.7475]]}, "structure_after_r2scan": {"lattice_angstrom": [[9.567, 5.524, 0.0], [-9.567, 5.524, 0.0], [0.0, 0.0, 47.296]], "sites_fractional": [["Ga", 0.9925, 0.4947, 0.5965], ["Ga", 0.1679, 0.8314, 0.5869], ["Ga", 0.002, 0.0048, 0.5925], ["Ga", 0.1657, 0.3343, 0.5945], ["Ga", 0.3348, 0.6652, 0.5929], ["Ga", 0.3344, 0.1677, 0.5921], ["Ga", 0.5005, 0.4959, 0.5959], ["Ga", 0.668, 0.8345, 0.5949], ["Ga", 0.5028, 0.9986, 0.59], ["Ga", 0.6701, 0.3337, 0.5938], ["Ga", 0.8364, 0.6716, 0.5945], ["Ga", 0.8384, 0.1662, 0.5905], ["N", 0.163, 0.6613, 0.5806], ["N", 0.3345, 0.9985, 0.5783], ["N", 0.1692, 0.1695, 0.5794], ["N", 0.3349, 0.4974, 0.5808], ["N", 0.5015, 0.8314, 0.5792], ["N", 0.5028, 0.3328, 0.5801], ["N", 0.6652, 0.6659, 0.5815], ["N", 0.8335, 0.9954, 0.5786], ["N", 0.6702, 0.1663, 0.5788], ["N", 0.8336, 0.5043, 0.5802], ["N", 0.0045, 0.8391, 0.5792], ["N", 0.0022, 0.3374, 0.5792], ["Ga", 0.1654, 0.6635, 0.5384], ["Ga", 0.3343, 0.001, 0.5371], ["Ga", 0.1669, 0.1676, 0.5384], ["Ga", 0.3338, 0.4986, 0.5392], ["Ga", 0.5009, 0.8326, 0.5383], ["Ga", 0.5013, 0.3344, 0.5389], ["Ga", 0.6659, 0.6663, 0.5396], ["Ga", 0.8327, 0.9986, 0.538], ["Ga", 0.6678, 0.1677, 0.5379], ["Ga", 0.8337, 0.5007, 0.5391], ["Ga", 0.9989, 0.834, 0.5377], ["Ga", 0.001, 0.3348, 0.5385], ["N", 0.0, 0.5, 0.5248], ["N", 0.1667, 0.8333, 0.5248], ["N", 0.0, 0.0, 0.5248], ["N", 0.1667, 0.3333, 0.5248], ["N", 0.3333, 0.6667, 0.5248], ["N", 0.3333, 0.1667, 0.5248], ["N", 0.5, 0.5, 0.5248], ["N", 0.6667, 0.8333, 0.5248], ["N", 0.5, 0.0, 0.5248], ["N", 0.6667, 0.3333, 0.5248], ["N", 0.8333, 0.6667, 0.5248], ["N", 0.8333, 0.1667, 0.5248], ["Ga", 0.0, 0.5, 0.4834], ["Ga", 0.1667, 0.8333, 0.4834], ["Ga", 0.0, 0.0, 0.4834], ["Ga", 0.1667, 0.3333, 0.4834], ["Ga", 0.3333, 0.6667, 0.4834], ["Ga", 0.3333, 0.1667, 0.4834], ["Ga", 0.5, 0.5, 0.4834], ["Ga", 0.6667, 0.8333, 0.4834], ["Ga", 0.5, 0.0, 0.4834], ["Ga", 0.6667, 0.3333, 0.4834], ["Ga", 0.8333, 0.6667, 0.4834], ["Ga", 0.8333, 0.1667, 0.4834], ["N", 0.1667, 0.6667, 0.4699], ["N", 0.3333, 1.0, 0.4699], ["N", 0.1667, 0.1667, 0.4699], ["N", 0.3333, 0.5, 0.4699], ["N", 0.5, 0.8333, 0.4699], ["N", 0.5, 0.3333, 0.4699], ["N", 0.6667, 0.6667, 0.4699], ["N", 0.8333, 1.0, 0.4699], ["N", 0.6667, 0.1667, 0.4699], ["N", 0.8333, 0.5, 0.4699], ["N", 0.0, 0.8333, 0.4699], ["N", 1.0, 0.3333, 0.4699], ["Ga", 0.1667, 0.6667, 0.4285], ["Ga", 0.3333, 1.0, 0.4285], ["Ga", 0.1667, 0.1667, 0.4285], ["Ga", 0.3333, 0.5, 0.4285], ["Ga", 0.5, 0.8333, 0.4285], ["Ga", 0.5, 0.3333, 0.4285], ["Ga", 0.6667, 0.6667, 0.4285], ["Ga", 0.8333, 1.0, 0.4285], ["Ga", 0.6667, 0.1667, 0.4285], ["Ga", 0.8333, 0.5, 0.4285], ["Ga", 0.0, 0.8333, 0.4285], ["Ga", 1.0, 0.3333, 0.4285], ["N", 0.0, 0.5, 0.415], ["N", 0.1667, 0.8333, 0.415], ["N", 0.0, 0.0, 0.415], ["N", 0.1667, 0.3333, 0.415], ["N", 0.3333, 0.6667, 0.415], ["N", 0.3333, 0.1667, 0.415], ["N", 0.5, 0.5, 0.415], ["N", 0.6667, 0.8333, 0.415], ["N", 0.5, 0.0, 0.415], ["N", 0.6667, 0.3333, 0.415], ["N", 0.8333, 0.6667, 0.415], ["N", 0.8333, 0.1667, 0.415], ["Ga", 0.0, 0.5, 0.3736], ["Ga", 0.1667, 0.8333, 0.3736], ["Ga", 0.0, 0.0, 0.3736], ["Ga", 0.1667, 0.3333, 0.3736], ["Ga", 0.3333, 0.6667, 0.3736], ["Ga", 0.3333, 0.1667, 0.3736], ["Ga", 0.5, 0.5, 0.3736], ["Ga", 0.6667, 0.8333, 0.3736], ["Ga", 0.5, 0.0, 0.3736], ["Ga", 0.6667, 0.3333, 0.3736], ["Ga", 0.8333, 0.6667, 0.3736], ["Ga", 0.8333, 0.1667, 0.3736], ["N", 0.1667, 0.6667, 0.36], ["N", 0.3333, 1.0, 0.36], ["N", 0.1667, 0.1667, 0.36], ["N", 0.3333, 0.5, 0.36], ["N", 0.5, 0.8333, 0.36], ["N", 0.5, 0.3333, 0.36], ["N", 0.6667, 0.6667, 0.36], ["N", 0.8333, 1.0, 0.36], ["N", 0.6667, 0.1667, 0.36], ["N", 0.8333, 0.5, 0.36], ["N", 0.0, 0.8333, 0.36], ["N", 1.0, 0.3333, 0.36], ["H", 0.3333, 1.0, 0.3385], ["H", 0.1667, 0.1667, 0.3385], ["H", 0.3333, 0.5, 0.3385], ["H", 0.5, 0.8333, 0.3385], ["H", 0.6667, 0.6667, 0.3385], ["H", 0.6667, 0.1667, 0.3385], ["H", 0.8333, 0.5, 0.3385], ["H", 0.0, 0.8333, 0.3385], ["H", 1.0, 0.3333, 0.3385], ["Ga", 0.9941, 0.5005, 0.0007], ["Ga", 0.1662, 0.8401, 0.9992], ["Ga", 0.993, 0.9952, 0.0006], ["Ga", 0.1719, 0.3298, 0.9956], ["Ga", 0.3342, 0.664, 0.9997], ["Ga", 0.3327, 0.1637, 0.0015], ["Ga", 0.4976, 0.4966, 0.0006], ["Ga", 0.6635, 0.8334, 0.0019], ["Ga", 0.495, 0.996, 0.9976], ["Ga", 0.6581, 0.3321, 0.0008], ["Ga", 0.8317, 0.6681, 0.0056], ["Ga", 0.8364, 0.1739, 0.9983], ["N", 0.1648, 0.668, 0.0109], ["N", 0.3345, 0.9968, 0.0146], ["N", 0.1611, 0.162, 0.0126], ["N", 0.3291, 0.4948, 0.0135], ["N", 0.4983, 0.8331, 0.0138], ["N", 0.4954, 0.3325, 0.015], ["N", 0.6639, 0.6674, 0.0152], ["N", 0.8286, 0.0045, 0.0133], ["N", 0.6645, 0.1663, 0.0115], ["N", 0.8302, 0.4987, 0.0149], ["N", 0.9991, 0.8335, 0.0153], ["N", 0.0068, 0.3389, 0.0119], ["Ga", 0.1669, 0.6675, 0.0539], ["Ga", 0.3342, 0.9994, 0.0549], ["Ga", 0.166, 0.1669, 0.0542], ["Ga", 0.3319, 0.4983, 0.0543], ["Ga", 0.4996, 0.8339, 0.0547], ["Ga", 0.4993, 0.3335, 0.0554], ["Ga", 0.665, 0.6665, 0.0559], ["Ga", 0.8327, 0.0011, 0.0547], ["Ga", 0.6659, 0.1656, 0.0537], ["Ga", 0.8329, 0.499, 0.0559], ["Ga", 0.0014, 0.8346, 0.0558], ["Ga", 0.0022, 0.334, 0.0539], ["N", 0.0, 0.5, 0.0684], ["N", 0.1667, 0.8333, 0.0684], ["N", 0.0, 0.0, 0.0684], ["N", 0.1667, 0.3333, 0.0684], ["N", 0.3333, 0.6667, 0.0684], ["N", 0.3333, 0.1667, 0.0684], ["N", 0.5, 0.5, 0.0684], ["N", 0.6667, 0.8333, 0.0684], ["N", 0.5, 0.0, 0.0684], ["N", 0.6667, 0.3333, 0.0684], ["N", 0.8333, 0.6667, 0.0684], ["N", 0.8333, 0.1667, 0.0684], ["Ga", 0.0, 0.5, 0.1098], ["Ga", 0.1667, 0.8333, 0.1098], ["Ga", 0.0, 0.0, 0.1098], ["Ga", 0.1667, 0.3333, 0.1098], ["Ga", 0.3333, 0.6667, 0.1098], ["Ga", 0.3333, 0.1667, 0.1098], ["Ga", 0.5, 0.5, 0.1098], ["Ga", 0.6667, 0.8333, 0.1098], ["Ga", 0.5, 0.0, 0.1098], ["Ga", 0.6667, 0.3333, 0.1098], ["Ga", 0.8333, 0.6667, 0.1098], ["Ga", 0.8333, 0.1667, 0.1098], ["N", 0.1667, 0.6667, 0.1234], ["N", 0.3333, 1.0, 0.1234], ["N", 0.1667, 0.1667, 0.1234], ["N", 0.3333, 0.5, 0.1234], ["N", 0.5, 0.8333, 0.1234], ["N", 0.5, 0.3333, 0.1234], ["N", 0.6667, 0.6667, 0.1234], ["N", 0.8333, 1.0, 0.1234], ["N", 0.6667, 0.1667, 0.1234], ["N", 0.8333, 0.5, 0.1234], ["N", 0.0, 0.8333, 0.1234], ["N", 1.0, 0.3333, 0.1234], ["Ga", 0.1667, 0.6667, 0.1647], ["Ga", 0.3333, 1.0, 0.1647], ["Ga", 0.1667, 0.1667, 0.1647], ["Ga", 0.3333, 0.5, 0.1647], ["Ga", 0.5, 0.8333, 0.1647], ["Ga", 0.5, 0.3333, 0.1647], ["Ga", 0.6667, 0.6667, 0.1647], ["Ga", 0.8333, 1.0, 0.1647], ["Ga", 0.6667, 0.1667, 0.1647], ["Ga", 0.8333, 0.5, 0.1647], ["Ga", 0.0, 0.8333, 0.1647], ["Ga", 1.0, 0.3333, 0.1647], ["N", 0.0, 0.5, 0.1783], ["N", 0.1667, 0.8333, 0.1783], ["N", 0.0, 0.0, 0.1783], ["N", 0.1667, 0.3333, 0.1783], ["N", 0.3333, 0.6667, 0.1783], ["N", 0.3333, 0.1667, 0.1783], ["N", 0.5, 0.5, 0.1783], ["N", 0.6667, 0.8333, 0.1783], ["N", 0.5, 0.0, 0.1783], ["N", 0.6667, 0.3333, 0.1783], ["N", 0.8333, 0.6667, 0.1783], ["N", 0.8333, 0.1667, 0.1783], ["Ga", 0.0, 0.5, 0.2197], ["Ga", 0.1667, 0.8333, 0.2197], ["Ga", 0.0, 0.0, 0.2197], ["Ga", 0.1667, 0.3333, 0.2197], ["Ga", 0.3333, 0.6667, 0.2197], ["Ga", 0.3333, 0.1667, 0.2197], ["Ga", 0.5, 0.5, 0.2197], ["Ga", 0.6667, 0.8333, 0.2197], ["Ga", 0.5, 0.0, 0.2197], ["Ga", 0.6667, 0.3333, 0.2197], ["Ga", 0.8333, 0.6667, 0.2197], ["Ga", 0.8333, 0.1667, 0.2197], ["N", 0.1667, 0.6667, 0.2332], ["N", 0.3333, 1.0, 0.2332], ["N", 0.1667, 0.1667, 0.2332], ["N", 0.3333, 0.5, 0.2332], ["N", 0.5, 0.8333, 0.2332], ["N", 0.5, 0.3333, 0.2332], ["N", 0.6667, 0.6667, 0.2332], ["N", 0.8333, 1.0, 0.2332], ["N", 0.6667, 0.1667, 0.2332], ["N", 0.8333, 0.5, 0.2332], ["N", 0.0, 0.8333, 0.2332], ["N", 1.0, 0.3333, 0.2332], ["H", 0.3333, 1.0, 0.2548], ["H", 0.1667, 0.1667, 0.2548], ["H", 0.3333, 0.5, 0.2548], ["H", 0.5, 0.8333, 0.2548], ["H", 0.6667, 0.6667, 0.2548], ["H", 0.6667, 0.1667, 0.2548], ["H", 0.8333, 0.5, 0.2548], ["H", 0.0, 0.8333, 0.2548], ["H", 1.0, 0.3333, 0.2548], ["O", 0.5523, 0.613, 0.8277], ["O", 0.323, 0.1333, 0.7165], ["Si", 0.3406, 0.66, 0.6636], ["O", 0.7222, 0.2919, 0.7482], ["Si", 0.8001, 0.6671, 0.8964], ["Si", 0.6659, 0.2044, 0.8959], ["O", 0.6576, 0.7871, 0.9605], ["O", 0.3895, 0.1295, 0.7692], ["O", 0.1258, 0.5196, 0.7831], ["O", 0.6404, 0.6716, 0.6701], ["Si", 0.1739, 0.7878, 0.6796], ["Si", 0.409, 0.6895, 0.8945], ["O", 0.4884, 0.7966, 0.675], ["Si", 0.2156, 0.2496, 0.9279], ["Si", 0.6412, 0.82, 0.6657], ["O", 0.5626, 0.2651, 0.8905], ["Si", 0.1177, 0.4107, 0.8947], ["O", 0.1518, 0.0812, 0.9299], ["O", 0.1411, 0.8858, 0.8493], ["Si", 0.7838, 0.5113, 0.95], ["O", 0.9722, 0.5088, 0.7389], ["Zn", 0.675, 0.1212, 0.6481], ["Si", 0.4965, 0.5131, 0.6661], ["O", 0.9615, 0.0554, 0.7292], ["Zn", 0.0313, 0.8915, 0.6496], ["Zn", 0.9896, 0.9071, 0.7985], ["O", 0.7988, 0.4818, 0.6773], ["O", 0.6881, 0.3123, 0.6313], ["O", 0.9203, 0.4881, 0.9591], ["Si", 0.8118, 0.4607, 0.7495], ["Si", 0.9981, 0.1707, 0.6445], ["O", 0.3333, 0.9968, 0.9209], ["O", 0.8859, 0.8092, 0.8294], ["O", 0.2013, 0.316, 0.9575], ["O", 0.0133, 0.0346, 0.6325], ["O", 0.4878, 0.9597, 0.9599], ["O", 0.1698, 0.3429, 0.8127], ["Si", 0.598, 0.5245, 0.8476], ["Si", 0.4966, 0.6441, 0.9495], ["O", 0.3733, 0.6615, 0.9625], ["O", 0.3339, 0.6712, 0.6304], ["O", 0.2329, 0.886, 0.6492], ["Si", 0.5123, 0.8917, 0.7817], ["O", 0.6684, 0.8646, 0.6331], ["Si", 0.4813, 0.7092, 0.8321], ["O", 0.5881, 0.0505, 0.9089], ["O", 0.5189, 0.6001, 0.7306], ["O", 0.2958, 0.1331, 0.8733], ["O", 0.2728, 0.8822, 0.7051], ["O", 0.8769, 0.7332, 0.6305], ["O", 0.1166, 0.0983, 0.8319], ["O", 0.9266, 0.9444, 0.9646], ["O", 0.6729, 0.619, 0.8752], ["O", 0.3622, 0.5196, 0.7774], ["O", 0.4998, 0.4679, 0.6342], ["Si", 0.8701, 0.0704, 0.7032], ["Si", 0.093, 0.4764, 0.7498], ["Si", 0.3938, 0.0436, 0.7067], ["O", 0.3154, 0.6149, 0.8244], ["O", 0.7764, 0.5407, 0.9173], ["O", 0.6428, 0.0384, 0.7701], ["Si", 0.0473, 0.1706, 0.7535], ["O", 0.131, 0.2752, 0.902], ["Si", 0.4482, 0.9503, 0.9269], ["O", 0.46, 0.3894, 0.8599], ["O", 0.5014, 0.6499, 0.9156], ["O", 0.376, 0.9033, 0.7885], ["O", 0.3548, 0.1485, 0.9647], ["O", 0.3321, 0.1359, 0.6298], ["O", 0.2092, 0.2172, 0.7538], ["Si", 0.8369, 0.4955, 0.816], ["O", 0.7317, 0.5309, 0.7323], ["O", 0.6975, 0.4793, 0.8313], ["Si", 0.8818, 0.2798, 0.8485], ["O", 0.496, 0.0123, 0.6291], ["O", 0.3741, 0.3172, 0.9143], ["O", 0.7759, 0.1183, 0.7203], ["O", 0.8554, 0.1462, 0.6287], ["Si", 0.5692, 0.4854, 0.7247], ["O", 0.3833, 0.799, 0.9118], ["Si", 0.0509, 0.1831, 0.8169], ["O", 0.5191, 0.0605, 0.7258], ["Si", 0.8224, 0.3902, 0.6545], ["O", 0.7856, 0.3071, 0.918], ["O", 0.7634, 0.926, 0.6868], ["O", 0.9859, 0.1587, 0.6787], ["Zn", 0.8186, 0.646, 0.6667], ["O", 0.879, 0.2251, 0.9609], ["O", 0.3598, 0.5283, 0.6726], ["Si", 0.8129, 0.8074, 0.9502], ["O", 0.9745, 0.6296, 0.8288], ["O", 0.204, 0.6595, 0.6769], ["O", 0.9924, 0.1027, 0.7857], ["O", 0.0133, 0.382, 0.8684], ["O", 0.0227, 0.7756, 0.6811], ["O", 0.9613, 0.4794, 0.6342], ["Si", 0.4242, 0.2771, 0.8853], ["O", 0.1515, 0.8777, 0.9624], ["Si", 0.9815, 0.7605, 0.846], ["Si", 0.3464, 0.2085, 0.7468], ["O", 0.5548, 0.841, 0.8105], ["O", 0.8212, 0.6673, 0.9643], ["O", 0.9386, 0.7131, 0.8787], ["O", 0.5219, 0.4322, 0.6921], ["O", 0.4789, 0.3615, 0.7461], ["O", 0.2642, 0.5482, 0.8878], ["O", 0.511, 0.5188, 0.9624], ["O", 0.8148, 0.7924, 0.9168], ["O", 0.1325, 0.3076, 0.6325], ["Si", 0.3048, 0.9997, 0.7905], ["O", 0.0322, 0.3072, 0.7486], ["O", 0.4711, 0.7764, 0.7568], ["O", 0.919, 0.1691, 0.8339], ["O", 0.8228, 0.5081, 0.7823], ["O", 0.8052, 0.2562, 0.6718], ["O", 0.742, 0.1994, 0.8672], ["Si", 0.2264, 0.0519, 0.8448], ["O", 0.0553, 0.4364, 0.9236], ["O", 0.8543, 0.3618, 0.8234], ["O", 0.1437, 0.9194, 0.7819], ["O", 0.2457, 0.5581, 0.7336], ["O", 0.3414, 0.0782, 0.8212], ["O", 0.4538, 0.0963, 0.6751], ["Si", 0.6684, 0.1303, 0.7414], ["Si", 0.2442, 0.0217, 0.9449], ["Si", 0.9101, 0.3501, 0.94], ["O", 0.4902, 0.7542, 0.865], ["Si", 0.2426, 0.4996, 0.8001], ["O", 0.6569, 0.3795, 0.9639], ["Si", 0.3795, 0.0391, 0.6452], ["Si", 0.4003, 0.6133, 0.7487]]}, "definitions": "The barrier for holes is the channel's valence edge less the insulator's, and that for electrons is the insulator's conduction edge less the channel's. By our own rule, the glass's valence edge passes over one filled level for every 20 anions, which in oxides usually puts it 0.2 to 0.7 eV under the highest, and with nitrogen can put it further. Its conduction edge passes over up to as many empty levels that are spread over fewer than ten atoms.", "run_times": ["r²SCAN and HSE06 on the channel's crystal (4 atoms): 11 s on 16 vCPUs (Intel Xeon).", "melt, quench and vibrations of the glass with PET-MAD, 6 runs (116 atoms): 1,247 to 2,965 s each on 4 vCPUs (AMD EPYC, Intel Xeon).", "r²SCAN relaxation of the glass in the DFT code, 6 runs (116 atoms): 167 to 259 s each on 16 vCPUs (AMD EPYC, Intel Xeon).", "levels of the glass in the DFT code, once with HSE06 and twice with dielectric-dependent PBE0, 6 runs (116 atoms): 216 to 389 s each on 16 vCPUs (AMD EPYC, Intel Xeon).", "melt and quench of the insulator on the channel with PET-MAD, 10 runs (299 atoms): 785 to 2,115 s each on 16 vCPUs (AMD EPYC, Intel Xeon).", "r²SCAN relaxation of the stack in the DFT code, 10 runs (389 atoms): 312 to 669 s each on 16 vCPUs (AMD EPYC, Intel Xeon)."]}